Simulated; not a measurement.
{"formula": "Ti2TeS3", "space_group": "Pm", "property": "orbital make-up of the electronic states", "method": {"name": "r²SCAN+rVV10, with Löwdin's projections of the states", "program": "our DFT code", "known_error": "In our tests on 61 crystals, our DFT code and VASP agreed within 0.05 eV on a centre and 1 point on a share nine times in ten, but another choice of orbitals often changes a share by 10 to 60% of itself, and typically moves a centre by 0.1 eV, or by 0.3 for an early metal's d and 0.7 for a metal's p."}, "notes": ["Our DFT code projects the states on free atoms' orbitals, made orthogonal by Löwdin's method, and our own script averages over energy, so counts and shares are approximate.", "A shell's centre is the mean energy of the middle 80% of its filled states, over all its element's atoms, and its marks are the means around their 10% and 90% points. Its count includes its share of the bonds, so a formally empty shell has one too.", "Energies are from the Fermi level, and states are counted down to −17 eV. A shell may have gaps between its marks, so its centre is a mean and needn't be a level. Weight in a distant band can pull a mark far out, and the centre too.", "Densities of states are of both spins, and are converged to about 5%, except beside narrow peaks and in dips. Those at the Fermi level are averaged over about 0.1 eV, so beside a steep edge they take in its tail.", "The rest of the states lies in shells that aren't named, such as most elements' outer s, or in no orbital, as between the atoms. Most metals' empty p shells aren't projected on, so their neighbours' counts and shares take in part of that weight.", "These states are calculated without spin–orbit coupling, which would split Te 5p."], "values": {"filled_shells": {"Ti 3d": {"electrons_per_atom": 2.7, "centre_eV": -3.31, "lower_mark_eV": null, "upper_mark_eV": -1.1}, "Te 5s": {"electrons_per_atom": 1.9, "centre_eV": -11.13, "lower_mark_eV": -11.7, "upper_mark_eV": -7.8}, "Te 5p": {"electrons_per_atom": 4.2, "centre_eV": -2.61, "lower_mark_eV": -5.0, "upper_mark_eV": -1.0}, "S 3p": {"electrons_per_atom": 4.6, "centre_eV": -3.58, "lower_mark_eV": -5.1, "upper_mark_eV": -1.8}}, "states_at_the_fermi_level_per_eV_per_atom": 0.24, "mean_states_per_eV_per_atom_in_ranges_from_the_fermi_level": {"−1.5 to 0 eV": 0.32, "−0.3 to 0 eV": 0.14, "0 to 0.3 eV": 0.48, "0 to 1.5 eV": 0.94}, "shares_at_the_fermi_level_percent": {"Ti 3d": 74, "S 3p": 15, "Te 5p": 6, "the rest": 5}, "states_at_the_fermi_level_per_eV_per_atom_of_its_element": {"Ti 3d": 0.53, "Te 5s": 0.006, "Te 5p": 0.086, "S 3p": 0.071}}, "structure": {"cell": {"a": 6.074, "b": 3.451, "c": 6.22, "beta": 89.69}, "sites": [["Ti", "1a", 0, 0, 0], ["Ti", "1b", 0.4778, 0.5, 0.0045], ["Te", "1a", 0.6595, 0, 0.6991], ["S", "1a", 0.3215, 0, 0.2223], ["S", "1b", 0.1564, 0.5, 0.7723], ["S", "1b", 0.8163, 0.5, 0.2075]], "relaxed_in": "r²SCAN+rVV10", "starting_structure": "a calculated one from the Open Quantum Materials Database"}, "ground_state": {"method": "r²SCAN+rVV10", "program": "our DFT code", "energy_above_hull_meV_per_atom": 44, "magnetic_order": "none"}, "notes_on_the_results": {"notes": ["Part of Ti 3d lies far down, among the s bands, which pull its lower mark down to −7.8 eV, so that isn't given as a value.", "Within 1.5 eV of the Fermi level the density of states, per eV and atom and averaged over about 0.1 eV, is highest (2.21) at +1.35 eV. Within 1.5 eV of the Fermi level it is lowest (0.13) at −0.20 eV."]}, "run_times": {"this_property": ["Our DFT code, r²SCAN+rVV10 single point with density of states (6 atoms, 360 k-points, 2,299-point k-mesh for the density of states): 34 s on 16 vCPUs (AMD EPYC)."]}}